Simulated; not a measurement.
{"formula": "AuGaGe", "space_group": "F-43m", "property": "Bader charges", "method": {"name": "r²SCAN, with Bader's analysis of the density", "program": "our DFT code", "known_error": "In our tests on over 100 crystals, our DFT code's and VASP's mean charges of an element differed by 0.01 e in the median, and by about 0.3 e at most, in perchlorates, where our DFT code's match a calculation with all the electrons."}, "notes": ["A Bader charge is not an oxidation state: in a salt it's usually smaller, and in an alloy it also counts how the atoms share the space.", "Our own script averages the atoms' charges, and gives any maximum of the density on a bond between two like atoms of a non-metal or metalloid to those atoms.", "Electrons between the atoms, as in an electride, count as an atom's unless the density has a maximum there.", "The values leave out spin–orbit coupling."], "structure": {"cell": {"a": 6.163}, "sites": [["Au", "4a", 0, 0, 0], ["Ga", "4c", 0.25, 0.25, 0.25], ["Ge", "4d", 0.75, 0.75, 0.75]], "relaxed_in": "r²SCAN", "starting_structure": "a calculated one from the Alexandria database"}, "values": {"mean_charges_e": {"Au": -0.93, "Ga": 0.61, "Ge": 0.32}, "mean_basin_volumes_Å3": {"Au": 23.5, "Ga": 16.1, "Ge": 18.9}}, "ground_state": {"method": "r²SCAN", "program": "our DFT code", "energy_above_hull_meV_per_atom": 128, "magnetic_order": "none"}, "run_times": {"this_property": ["Our DFT code, r²SCAN single point with Bader charges (3 atoms, 15×15×15 k-mesh): 13 s on 4 vCPUs (Intel Xeon)."]}}